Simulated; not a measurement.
{"formula": "SrZnAl3", "space_group": "Cmcm", "property": "plasma frequency and Fermi velocity", "method": {"name": "r²SCAN", "program": "The DFT code and BoltzTraP2 26.3.1", "known_error": "In our tests on 28 metals, its plasma frequencies missed the measured ones by 13% in the median and were mostly too high, most of all in the magnets Fe and FeSn, at 1.7 and 2.6 times the measured."}, "notes": ["BoltzTraP2 interpolated the bands from 8336 irreducible k-points. The sums over the Fermi surface are at 300 K, without spin–orbit coupling. The plasma frequency is Drude's, unscreened. All electrons are taken to have one mean free path λ, which isn't calculated. Correlations that make electrons heavier are left out."], "values": {"plasma_frequency_eV": 4.62, "rms_fermi_velocity_1e5_m_per_s": 8.13, "resistivity_times_mean_free_path_1e-16_ohm_m2": 20.4, "lowest_plasma_frequency_eV": 2.62, "highest_plasma_frequency_eV": 5.52, "resistivity_times_mean_free_path_along_best_axis_1e-16_ohm_m2": 15.3, "resistivity_times_mean_free_path_along_worst_axis_1e-16_ohm_m2": 48.8}, "structure": {"cell": {"a": 6.07, "b": 11.454, "c": 6.06}, "sites": [["Sr", "4c", 0, 0.2481, 0.25], ["Zn", "4c", 0, 0.6381, 0.25], ["Al", "4c", 0, 0.8622, 0.25], ["Al", "8e", 0.2589, 0, 0]], "relaxed_in": "r²SCAN", "starting_structure": "a calculated one from the Open Quantum Materials Database"}, "ground_state": {"method": "r²SCAN", "program": "dft", "energy_above_hull_meV_per_atom": 0, "magnetic_order": "none"}, "notes_on_the_results": {"notes": ["The plasma frequency is 5.52 eV along c, 5.15 along a and 2.62 along b, with a root mean square of 4.62. On their own k-mesh, these sums have 0.26 states per eV and atom at the Fermi level.", "The resistivity times λ is 15.3 × 10⁻¹⁶ Ω m² along c, 16.5 along a and 48.8 along b, with a harmonic mean of 20.4."]}, "run_times": {"this_property": ["r²SCAN single point with band energies, 13 runs (10 atoms, 240 k-points): from 7 s (bands at 69 k-points) to 38 s (bands at 2,778 k-points) on 16 vCPUs (AMD EPYC), summing to 4.1 min.", "BoltzTraP2, band interpolation and Boltzmann transport, 5 runs (10 atoms, 4 bands): from 8 s (414 irreducible k-points) to 63 s (2,951 irreducible k-points) on 4 vCPUs (AMD EPYC), summing to 1.7 min.", "BoltzTraP2, band interpolation and Boltzmann transport (10 atoms, 4 bands, 8,336 irreducible k-points): 3.4 min on 32 vCPUs (AMD EPYC).", "Together these used 3.0 vCPU-hours."]}}